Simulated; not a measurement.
{"fragment": "N2H4", "formula": "H4N2", "covered_by": "F*, 14 in the cell, or 12.8 a nm²", "face": "Ir(211)", "about": "Part of a network of reactions for the thermal atomic layer deposition of Ir on itself. The slab was cut from the crystal at rev-vdW-DF2's lattice (a = 3.859 Å), and is 8.5 Å thick, with its lowest 50% of atoms held. It has (111) terraces three atoms wide, between (100) steps. In rev-vdW-DF2's tests of this slab with Cl, CO and an adatom, a finer k-mesh than the energies' moved an energy of adsorption by up to 0.008 eV (0.4%), a wider cell (where the site was the same) by 0.009 eV (0.5%), and more held layers by 0.02 eV (1.2%), where the percentages are of those energies' mean size.", "method": "Plane-wave PAW DFT in our DFT code. rev-vdW-DF2 made the structures and vibrations, from starts that learned potentials proposed, and r²SCAN+rVV10, optB88-vdW and RPBE are single points on those structures. optB88-vdW is close kin to rev-vdW-DF2, so their agreement shows little. RPBE has no dispersion, so it binds large fragments too weakly, to the slab and to each other. A star marks what is adsorbed. Energies are electronic, with no zero-point energy unless they say so. PET-MAD ran with D3 dispersion. The slab is Ir72, with its lowest 36 atoms held, in a cell of 1.09 nm² by 22.5 Å, with a dipole correction. Its k-mesh is 2×2 shifted for structures and 3×3 shifted for energies, which are extrapolated from a Gaussian smearing of 0.2 eV. Each energy had a search for lower electronic states. rev-vdW-DF2's also tested for a magnet, and the other methods have spin only where it found one. In a bond or a structure the slab's atoms are marked (s) and the layer's (l), and z is from the slab's highest atom under the layer alone. Atoms count as bonded within 1.22 times the sum of their covalent radii plus 0.1 Å, and hollows of different stacking aren't told apart. Wavenumbers are with the slab held still, so by the reduced mass the stretch of a bond to one of its atoms is too low, by up to about half where that atom is much the lighter. The layer is held still too, so the stretch of a heavy atom's bond to one of its light atoms can be several times too low. The layer's copies are spectators, and whatever the equation names is added to them. Every structure has that same count, which stay whole on the slab but are arranged anew, and its energy is taken against the layer alone, as its own search arranged it, which needn't be the lowest way. What is added can squeeze the spectators into the rest of a small cell, which can cost more than on a wide face at this coverage. Only a metal atom that is added, bare or in a complex, may bond to spectators, and not if one of its ligands is their like. Any other bond to one counts as another species, and so as another step. Whether such a layer would form, or last at a process's temperature, isn't tested here.", "the_layer_alone_in_rev-vdW-DF2": {"copies_by_their_bonds": {"F to 2 Ir": 8, "F to 1 Ir": 6}}, "known_errors": ["Against 9 binding energies of H, O and small molecules on Ru, Rh and Ir, derived from measurements, the mean absolute error was 0.33 eV (29% of the mean size) in rev-vdW-DF2, 0.49 (43%) in r²SCAN+rVV10, 0.33 (29%) in optB88-vdW and 0.29 (25%) in RPBE. In rev-vdW-DF2, all of them were too strong. RPBE's error is mostly that of NH₃ and two alkanes, which it binds too weakly or not at all. In rev-vdW-DF2, 7 differences between them of over 0.2 eV (0.61 on average) were 25% off, and 100% had the right sign. So rev-vdW-DF2 missed our pass mark (0.2 eV and 25%, with differences under 50% off and 85% right in sign). Trends between faces are barely tested. No measured case had a halogen, a precursor or a large ligand, or was on Mo or a compound.", "That check is of clean faces. Among spectators only two values were checked, water's binding among O on Ru and CO's barrier to burning among O on Rh (with 0.44 of a layer, against the measured 0.5), and the mean absolute error was 0.18 eV (20% of the mean size) in rev-vdW-DF2, 0.33 (37%) in r²SCAN+rVV10, 0.18 (21%) in optB88-vdW and 0.27 (30%) in RPBE. These are too few for a pass.", "A lower arrangement may exist. A fragment that is no step's reactant has seldom had such a start.", "Of 161 random states and tops on covered faces, a search twice as long from another seed found one lower by over 0.1 eV for 29 (18%), by 1.12 eV at most, and only a higher one for 25. It found one for 1 of the 2 that had none.", "In 14 random cases with no spin in the narrower cells, VASP's r²SCAN+rVV10 gave the saddles' heights over their two ends within 0.008 eV of this program's on average (1.0% of their mean size), and 0.04 eV at worst."], "search": "The learned potential PET-MAD relaxed 68 starts, and then 48 changes to the lowest. Another learned potential relaxed the lowest again. DFT relaxed 3 of the proposed structures.", "reaction": "N2H4(g) → N2H4*", "its_energy_eV": {"covered": {"rev-vdW-DF2": -3.64, "r²SCAN+rVV10": -3.74, "optB88-vdW": -3.58, "RPBE": -2.42, "range": "1.32 eV, 39% of their mean size (0.16 eV without RPBE)", "signs": "agree"}, "clean": {"rev-vdW-DF2": -2.08, "r²SCAN+rVV10": -2.34, "optB88-vdW": -2.02, "RPBE": -1.23}}, "rise_from_the_clean_face_eV": {"rev-vdW-DF2": -1.56, "r²SCAN+rVV10": -1.4, "optB88-vdW": -1.57, "RPBE": -1.19, "range": "0.38 eV, 27% of their mean size (0.17 eV without RPBE)", "signs": "agree"}, "in_rev-vdW-DF2": {"bonded": "N to 1 Ir (×2)", "bonded_on_the_clean_face": "N to 1 Ir (×2)", "bonds_to_the_slab_Å": {"N1–Ir(s)": [2.15], "N4–Ir(s)": [2.15]}, "own_bonds_Å": {"N1–H2": 1.04, "N1–H3": 1.04, "N1–N4": 1.47, "N4–H5": 1.03, "N4–H6": 1.04}, "bader_charge_e": 0.59, "bader_charges_e": {"N1": -0.67, "H2": 0.48, "H3": 0.48, "N4": -0.67, "H5": 0.47, "H6": 0.49}, "work_function_eV": {"the_layer_alone": 7.7, "with_it": 7.3}, "wavenumbers_cm-1": "209 247 270 387 534 743 765 874 1118 1184 1195 1322 1495 1526 3186 3196 3266 3289", "to_the_nearest_spectators_Å": ["H2–F(l) 2.01", "H3–F(l) 2.01", "H2–F(l) 2.07"], "structure_Å": "N1 0.00 0.00 1.17; H2 -0.33 -0.96 1.40; H3 0.71 0.34 1.85; N4 -1.15 0.92 1.18; H5 -1.99 0.39 1.45; H6 -0.96 1.70 1.84; Ir(s) 0.86 0.12 -0.80; Ir(s) -1.20 1.77 -0.79; F(l) 0.31 -2.70 0.61; F(l) 0.98 2.34 1.83; F(l) -2.25 -1.71 1.60"}, "run_times": ["a search for a fragment's layers with the learned potential PET-MAD (98 atoms): 3,313 s on 16 vCPUs (AMD EPYC).", "anneals by molecular dynamics, and relaxations with a learned potential, and not DFT (86 atoms): 99 s on one shared H100.", "relaxations with a learned potential, and not DFT, 2 runs (86 to 92 atoms): 1 to 2 s each on one shared H100.", "rev-vdW-DF2 relaxation of a slab in our DFT code, 8 runs (86 to 92 atoms): 66 to 171 s each on 16 vCPUs (AMD EPYC, Intel Xeon).", "rev-vdW-DF2 single point on a slab in our DFT code, with a search for lower electronic states, 4 runs (86 to 92 atoms): 24 to 608 s each on 16 vCPUs (AMD EPYC, Intel Xeon).", "a search for a fragment's poses with the learned potential PET-MAD (78 atoms): 273 s on 16 vCPUs (Intel Xeon).", "a search for a fragment's poses among spectators with the learned potential PET-MAD (92 atoms): 453 s on 16 vCPUs (Intel Xeon).", "r²SCAN+rVV10 single point on a slab in our DFT code, with a search for lower electronic states, 2 runs (86 to 92 atoms): 168 to 496 s each on 16 vCPUs (AMD EPYC, Intel Xeon).", "optB88-vdW single point on a slab in our DFT code, with a search for lower electronic states, 2 runs (86 to 92 atoms): 55 to 77 s each on 16 vCPUs (AMD EPYC, Intel Xeon).", "RPBE single point on a slab in our DFT code, with a search for lower electronic states, 2 runs (86 to 92 atoms): 57 to 84 s each on 16 vCPUs (AMD EPYC, Intel Xeon).", "rev-vdW-DF2 force constants of an adsorbate by finite differences in our DFT code (92 atoms): 815 s on 16 vCPUs (Intel Xeon)."]}